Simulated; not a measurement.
{"formula": "Th2Mn2Si2C", "space_group": "C2/m", "property": "orbital make-up of the electronic states", "method": {"name": "r²SCAN, with Löwdin's projections of the states", "program": "our DFT code", "known_error": "In our tests on 61 crystals, our DFT code and VASP agreed within 0.05 eV on a centre and 1 point on a share nine times in ten, but another choice of orbitals often changes a share by 10 to 60% of itself, and typically moves a centre by 0.1 eV, or by 0.3 for an early metal's d and 0.7 for a metal's p."}, "notes": ["Our DFT code projects the states on free atoms' orbitals, made orthogonal by Löwdin's method, and our own script averages over energy, so counts and shares are approximate.", "A shell's centre is the mean energy of the middle 80% of its filled states, over all its element's atoms, and its marks are the means around their 10% and 90% points. Its count includes its share of the bonds, so a formally empty shell has one too.", "Energies are from the Fermi level, and states are counted down to −12 eV, or −17 for Th 6d, Si 3p and C 2p. A shell may have gaps between its marks, so its centre is a mean and needn't be a level. Weight in a distant band can pull a mark far out, and the centre too.", "Densities of states are of both spins, and are converged to about 5%, except beside narrow peaks and in dips. Those at the Fermi level are averaged over about 0.1 eV, so beside a steep edge they take in its tail.", "The rest of the states lies in shells that aren't named, such as most elements' outer s, or in no orbital, as between the atoms. Most metals' empty p shells aren't projected on, so their neighbours' counts and shares take in part of that weight.", "The d shell of Th is wide enough to take in part of the neighbours' states, so its weight in the filled states and at the Fermi level can be too high.", "The f shell of Th is empty in the free atom, so its count is mixed in from other states, and its weight in the filled states and at the Fermi level depends much on the projection.", "These states are calculated without spin–orbit coupling, which would split Th 5f and Th 6d.", "The remaining notes are on the crystal's structure and ground state.", "r²SCAN can give a metal moments that are too large, or that the real one lacks, and can choose the wrong order."], "values": {"filled_shells": {"Th 6d": {"electrons_per_atom": 2.8, "centre_eV": null, "lower_mark_eV": null, "upper_mark_eV": -0.6}, "Th 5f": {"electrons_per_atom": 0.5, "centre_eV": -1.96, "lower_mark_eV": -5.6, "upper_mark_eV": -0.3}, "Mn 3d": {"electrons_per_atom": 5.6, "centre_eV": -2.79, "lower_mark_eV": -4.5, "upper_mark_eV": -0.8}, "Si 3p": {"electrons_per_atom": 3.0, "centre_eV": -2.93, "lower_mark_eV": -5.3, "upper_mark_eV": -1.0}, "C 2p": {"electrons_per_atom": 3.2, "centre_eV": -3.29, "lower_mark_eV": -4.9, "upper_mark_eV": -1.3}}, "states_at_the_fermi_level_per_eV_per_atom": 0.57, "mean_states_per_eV_per_atom_in_ranges_from_the_fermi_level": {"−1.5 to 0 eV": 0.61, "−0.3 to 0 eV": 0.4, "0 to 0.3 eV": 0.59, "0 to 1.5 eV": 0.71}, "shares_at_the_fermi_level_percent": {"Mn 3d": 38, "Th 6d": 31, "Th 5f": 11, "Si 3p": 9, "C 2p": 3, "the rest": 8}, "states_at_the_fermi_level_per_eV_per_atom_of_its_element": {"Th 6d": 0.63, "Th 5f": 0.22, "Mn 3d": 0.75, "Si 3p": 0.17, "C 2p": 0.12}}, "structure": {"cell": {"a": 11.485, "b": 4.023, "c": 7.161, "beta": 130.22}, "sites": [["Th", "4i", 0.4371, 0, 0.1673], ["Mn", "4i", 0.1992, 0, 0.3175], ["Si", "4i", 0.1495, 0, 0.6083], ["C", "2a", 0, 0, 0]], "relaxed_in": "r²SCAN", "starting_structure": "a calculated one from the Open Quantum Materials Database"}, "ground_state": {"method": "r²SCAN", "program": "our DFT code", "energy_above_hull_meV_per_atom": 0, "magnetic_order": "antiferromagnetic"}, "notes_on_the_results": {"notes": ["Part of Th 6d lies far down, among the s bands, which pull its lower mark down to −8.2 eV, and can pull its centre too, which comes out at −2.92 eV, so neither is given as a value.", "Within 1.5 eV of the Fermi level the density of states, per eV and atom and averaged over about 0.1 eV, is highest (1.15) at the upper end of that range. Within 1.5 eV of the Fermi level it is lowest (0.33) at −0.20 eV."]}, "run_times": {"this_property": ["Our DFT code, r²SCAN single point with density of states (14 atoms, 400 k-points, 1,734-point k-mesh for the density of states, spin-polarised): 2.7 min on 16 vCPUs (Intel Xeon)."]}}